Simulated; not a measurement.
{"formula": "Ba4In2O7", "space_group": "Cmcm", "property": "effective masses", "method": {"name": "r²SCAN+rVV10 without spin–orbit coupling or phonons, as the bare bands' conductivity masses, averaged over each edge's carriers at 300 K", "program": "The DFT code and BoltzTraP2 26.3.1", "known_error": "In our tests against HSE06 with spin–orbit coupling, r²SCAN's mean masses were 8% off for the electrons of 12 semiconductors and 13% off for the holes of nine, which were mostly too light."}, "notes": ["The layers lie in the ac plane.", "A carrier's mass is the harmonic mean over directions.", "The distance to the next band is the least at one k-point, among the states within 0.1 eV of the edge.", "Values are capped at 50 mₑ. A heavier mass is only rough, and the interpolation's noise can make it far too light.", "Coordinates of k are in the reciprocal axes of the conventional cell.", "The remaining notes are on the crystal's structure and ground state.", "The gap of an oxide of Zn, Cd, In or tetravalent Sn in r²SCAN+rVV10 is often half the real one."], "caution": "Some of these results are doubtful; see the notes after them.", "structure": {"cell": {"a": 5.9, "b": 27.827, "c": 5.913}, "sites": [["Ba", "4c", 0, 0.0483, 0.25], ["Ba", "4c", 0, 0.1857, 0.25], ["Ba", "4c", 0, 0.3135, 0.25], ["Ba", "4c", 0, 0.4473, 0.25], ["In", "4c", 0, 0.611, 0.25], ["In", "4c", 0, 0.8754, 0.25], ["O", "4c", 0, 0.5369, 0.25], ["O", "4c", 0, 0.7941, 0.25], ["O", "4c", 0, 0.9545, 0.25], ["O", "16h", 0.2429, 0.3714, 0.5068]], "relaxed_in": "r²SCAN+rVV10", "starting_structure": "a calculated one from the Alexandria database"}, "values": {"electron_mass_mₑ": 0.47, "electron_masses_by_direction_mₑ": {"along c": 0.41, "along a": 0.41, "along b": 0.65}, "electron_mass_within_layers_mₑ": 0.41, "electron_density_of_states_mass_mₑ": 0.45, "effective_density_of_conduction_states_at_300_K_per_cm3": 7.6e+18, "conduction_bottom_at": "Γ", "distance_to_the_next_conduction_band_eV": 0.69, "hole_mass_mₑ": 2.9, "hole_masses_by_direction_mₑ": {"along a": 1.8, "along c": 2.1, "along b": "over 50"}, "hole_mass_within_layers_mₑ": 1.9, "hole_density_of_states_mass_mₑ": 10, "effective_density_of_valence_states_at_300_K_per_cm3": 8e+20, "valence_top_at": "near k = (0, 1, 0.2)", "distance_to_the_next_valence_band_eV": 0.0}, "ground_state": {"method": "r²SCAN+rVV10", "program": "dft", "energy_above_hull_meV_per_atom": 89, "magnetic_order": "none"}, "notes_on_the_results": {"notes": ["Holes, whose edge lies at a point near k = (0, 1, 0.2): 1.78 mₑ along a, 2.11 along c and 330 along b, with a harmonic mean of 2.89. Within the layers the mass runs from 1.78 mₑ along a to 2.11 along c, with a harmonic mean of 1.93. Their density-of-states mass, with all bands and valleys, is 10.0 mₑ. At the edge's own wavevector, the next band lies 0.13 eV lower. Among the states within 0.1 eV of the edge, that vertical distance falls to zero.", "HSE06 puts the valence top at zone-boundary point k = (0.5, 0.5, 0.5), so the holes' masses may differ from these.", "The remaining notes are on the crystal's structure and ground state.", "Learned potentials relaxed some other structures of this formula and put them higher, and DFT didn't calculate them, so one may still be lower."]}, "run_times": {"this_property": ["r²SCAN+rVV10 single point with band energies, 6 runs (26 atoms, 20 k-points): from 11 s (bands at 27 k-points) to 47 s (bands at 250 k-points) on 16 vCPUs (AMD EPYC), summing to 3.6 min.", "r²SCAN+rVV10 single point with band energies (26 atoms, 20 k-points, bands at 1 k-point): 15 s on 4 vCPUs (AMD EPYC).", "BoltzTraP2, band interpolation and Boltzmann transport (26 atoms, 8 bands, 556 irreducible k-points): 12 s on 4 vCPUs (AMD EPYC).", "Together these used 59 vCPU-minutes."]}}